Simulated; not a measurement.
{"formula": "MoCr3N", "space_group": "Pm-3m", "property": "magnetic ordering temperature, exchange couplings and magnons", "method": {"name": "r²SCAN linear response, with a classical Monte Carlo", "program": "The DFT code and UppASD 6.0.2"}, "notes": ["The spins are turned slightly, with all the electrons free to relax, and the energy is mapped on E = −Σ J e·e over pairs of unit vectors, so a positive J favours parallel spins.", "The model leaves out anisotropy, which can hold a collinear order against a small gain.", "The Curie–Weiss temperature is much rougher than an ordering temperature, and can have the wrong sign where couplings compete.", "A coupling's neighbours are the number of such pairs that an atom of its first site has, on average.", "The remaining notes are on the crystal's structure and ground state.", "r²SCAN can give a metal moments that are too large, or that the real one lacks, and can choose the wrong order."], "caution": "Some of these results are doubtful; see the notes after them.", "values": {"neel_temperature_K": null, "mean_field_temperature_K": null, "curie_weiss_temperature_K": 758, "model_keeps_the_order": false, "magnon_bandwidth_meV": null, "mean_spins_with_what_they_induce_μB": {"Cr": 1.08}, "chief_couplings": [{"pair": "Cr–Cr", "distance_Å": 2.74, "neighbours": 4, "spins": "parallel", "J_meV": -7.7}, {"pair": "Cr–Cr", "distance_Å": 2.74, "neighbours": 4, "spins": "opposed", "J_meV": 0.0}, {"pair": "Cr–Cr", "distance_Å": 3.87, "neighbours": 2, "spins": "opposed", "J_meV": -29.2}, {"pair": "Cr–Cr", "distance_Å": 3.87, "neighbours": 4, "spins": "opposed", "J_meV": 8.8}, {"pair": "Cr–Cr", "distance_Å": 4.74, "neighbours": 4, "spins": "parallel", "J_meV": 7.3}, {"pair": "Cr–Cr", "distance_Å": 4.74, "neighbours": 4, "spins": "parallel", "J_meV": 4.0}, {"pair": "Cr–Cr", "distance_Å": 4.74, "neighbours": 8, "spins": "opposed", "J_meV": 0.4}, {"pair": "Cr–Cr", "distance_Å": 5.48, "neighbours": 2, "spins": "parallel", "J_meV": 12.5}, {"pair": "Cr–Cr", "distance_Å": 5.48, "neighbours": 10, "spins": "parallel", "J_meV": 3.9}, {"pair": "Cr–Cr", "distance_Å": 6.12, "neighbours": 16, "spins": "half opposed", "J_meV": 2.4}, {"pair": "Cr–Cr", "distance_Å": 7.24, "neighbours": 8, "spins": "parallel", "J_meV": 2.5}, {"pair": "Cr–Cr", "distance_Å": 7.24, "neighbours": 24, "spins": "67% opposed", "J_meV": 1.0}, {"pair": "Cr–Cr", "distance_Å": 10.95, "neighbours": 2, "spins": "parallel", "J_meV": 2.8}, {"pair": "Cr–Cr", "distance_Å": 10.95, "neighbours": 4, "spins": "parallel", "J_meV": 1.4}, {"pair": "Cr–Cr", "distance_Å": 10.95, "neighbours": 6, "spins": "parallel", "J_meV": 0.2}]}, "structure": {"cell": {"a": 3.872}, "sites": [["Mo", "1a", 0, 0, 0], ["Cr", "3c", 0, 0.5, 0.5], ["N", "1b", 0.5, 0.5, 0.5]], "relaxed_in": "r²SCAN", "starting_structure": "a calculated one from the Alexandria database"}, "ground_state": {"method": "r²SCAN", "program": "dft", "energy_above_hull_meV_per_atom": 319, "magnetic_order": "antiferromagnetic"}, "notes_on_the_results": {"notes": ["In this calculation it is a metal.", "All of one atom's couplings add up to: Cr +112 meV. In such a sum each counts as positive where it favours this order. The model fades them out between 12 and 24 Å, and each sum is of the faded ones, though the chief couplings are given whole. Pairs that the crystal's symmetry relates have different couplings in this order, which no Heisenberg model on a rigid lattice would give. The couplings are therefore averaged, and then add up to: Cr +115 meV. In the model, parallel spins lie 40 meV per spin below this order, with the structure held.", "Cooled in UppASD, the model ends in another collinear order, 40 meV per spin below this order. That gain is 41.2% of the cooled state's energy. In that state the Cr–Cr pairs at 3.87 Å that are opposed in this order have a mean cosine of +1.00, and the Cr–Cr pairs at 4.74 Å that are opposed in this order have a mean cosine of +1.00. That is for the averaged couplings. With those that were calculated, a small turn lowers this order's energy markedly, so a canted state or another order may lie lower.", "In a classical Monte Carlo (UppASD) the cooled state orders at 691 K, against 758 K in mean field. Since that state isn't the collinear order that was calculated, neither of its temperatures is given as a value. Couplings from small turns may not hold so far from the calculated order, so they suggest only that turning some spins would lower it. Moments this small change their size as they turn, which the model leaves out, so the temperatures may be wrong by a factor of two or more.", "The response is on a k-mesh of 729 points, with a smearing of 0.1 eV.", "A metal's distant couplings converge slowly. In our test on 142 metals of up to 16 atoms, by the force theorem, a k-mesh 1.5 times as fine, with the couplings faded out by 36 Å, changed the mean-field temperature by a median 1%. It changed those stiffnesses and magnon speeds that we would give as values by a median 3%, and one in ten by over 14%, and it reversed the order's stability against small turns in 9 of the metals."]}, "run_times": {"this_property": ["r²SCAN single point (10 atoms, 5×5×5 k-mesh, spin-polarised, light settings): 9 s on 4 vCPUs (Intel Xeon).", "r²SCAN single point with exchange couplings (10 atoms, 9×9×9 k-mesh, spin-polarised): 20 min on 8 vCPUs (Intel Xeon).", "UppASD, classical Heisenberg Monte Carlo temperature scan with the model's ground state (6 spins and 9,012 couplings per cell, supercells of some thousands of spins): 15 min on 4 vCPUs (AMD EPYC).", "Together these used 3.6 vCPU-hours."]}}